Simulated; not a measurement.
{"formula": "CaAl2Si3O10", "space_group": "Cc", "property": "electric field gradients and quadrupole couplings", "method": {"name": "r²SCAN", "program": "dft", "known_error": "In our tests on 74 crystals, 83 quadrupole couplings of various elements lay typically 10% from the measured ones, and within 25% four times in five, though small ones can be far off."}, "notes": ["The gradients are for atoms at rest. Vzz is the tensor's principal value of largest size. A coupling is the size of eQVzz/h, for the isotope's tabulated quadrupole moment Q (Stone, IAEA, INDC(NDS)-0833, 2021). A site's number counts its element's sites in the structure's order.", "The remaining notes are on the crystal's structure and ground state.", "The gap in r²SCAN is typically 20 to 30% too narrow, by our tests."], "caution": "Some of these results are doubtful; see the notes after them.", "structure": {"cell": {"a": 6.537, "b": 16.21, "c": 8.981, "beta": 106.39}, "sites": [["Ca", "4a", 0, 0.1147, 0], ["Al", "4a", 0.0192, 0.4001, 0.3693], ["Al", "4a", 0.371, 0.151, 0.4375], ["Si", "4a", 0.0735, 0.1129, 0.6615], ["Si", "4a", 0.191, 0.4884, 0.1134], ["Si", "4a", 0.1971, 0.2657, 0.1932], ["O", "4a", 0.028, 0.4359, 0.981], ["O", "4a", 0.0323, 0.2621, 0.0202], ["O", "4a", 0.1007, 0.3037, 0.3236], ["O", "4a", 0.1616, 0.4146, 0.5656], ["O", "4a", 0.1775, 0.1408, 0.5326], ["O", "4a", 0.1761, 0.463, 0.2827], ["O", "4a", 0.2411, 0.0949, 0.8323], ["O", "4a", 0.2567, 0.1691, 0.2361], ["O", "4a", 0.4097, 0.3203, 0.1995], ["O", "4a", 0.4429, 0.4744, 0.1106]], "relaxed_in": "r²SCAN", "starting_structure": "a calculated one from the Open Quantum Materials Database"}, "values": {"sites": {"Ca": {"Vzz_1e21_V_per_m2": -2.24, "asymmetry": 0.76, "isotope": "43Ca", "quadrupole_coupling_size_MHz": 2.21, "highest_NQR_line_MHz": 0.444}, "Al1": {"Vzz_1e21_V_per_m2": 1.69, "asymmetry": 0.8, "Vzz_axis": "at 58° to its shortest bond (to O)", "isotope": "27Al", "quadrupole_coupling_size_MHz": 6.0, "highest_NQR_line_MHz": 1.64}, "Al2": {"Vzz_1e21_V_per_m2": 1.23, "asymmetry": 0.66, "Vzz_axis": "towards a neighbouring O", "isotope": "27Al", "quadrupole_coupling_size_MHz": 4.36, "highest_NQR_line_MHz": 1.22}, "Si1": {"Vzz_1e21_V_per_m2": -3.0, "asymmetry": 0.34}, "Si2": {"Vzz_1e21_V_per_m2": 2.91, "asymmetry": 0.6}, "Si3": {"Vzz_1e21_V_per_m2": -1.72, "asymmetry": 0.92}, "O1": {"Vzz_1e21_V_per_m2": 6.7, "asymmetry": 0.36, "isotope": "17O", "quadrupole_coupling_size_MHz": 4.15, "highest_NQR_line_MHz": 1.21}, "O2": {"Vzz_1e21_V_per_m2": 5.17, "asymmetry": 0.88, "isotope": "17O", "quadrupole_coupling_size_MHz": 3.2, "highest_NQR_line_MHz": 0.864}, "O3": {"Vzz_1e21_V_per_m2": 5.9, "asymmetry": 0.42, "isotope": "17O", "quadrupole_coupling_size_MHz": 3.65, "highest_NQR_line_MHz": 1.06}, "O4": {"Vzz_1e21_V_per_m2": 4.67, "asymmetry": 0.61, "isotope": "17O", "quadrupole_coupling_size_MHz": 2.89, "highest_NQR_line_MHz": 0.816}, "O5": {"Vzz_1e21_V_per_m2": 6.83, "asymmetry": 0.17, "isotope": "17O", "quadrupole_coupling_size_MHz": 4.23, "highest_NQR_line_MHz": 1.26}, "O6": {"Vzz_1e21_V_per_m2": 6.13, "asymmetry": 0.82, "isotope": "17O", "quadrupole_coupling_size_MHz": 3.79, "highest_NQR_line_MHz": 1.03}, "O7": {"Vzz_1e21_V_per_m2": -5.48, "asymmetry": 0.86, "isotope": "17O", "quadrupole_coupling_size_MHz": 3.39, "highest_NQR_line_MHz": 0.919}, "O8": {"Vzz_1e21_V_per_m2": -5.18, "asymmetry": 0.78, "isotope": "17O", "quadrupole_coupling_size_MHz": 3.21, "highest_NQR_line_MHz": 0.879}, "O9": {"Vzz_1e21_V_per_m2": 9.29, "asymmetry": 0.14, "isotope": "17O", "quadrupole_coupling_size_MHz": 5.75, "highest_NQR_line_MHz": 1.72}, "O10": {"Vzz_1e21_V_per_m2": -6.57, "asymmetry": 0.96, "isotope": "17O", "quadrupole_coupling_size_MHz": 4.07, "highest_NQR_line_MHz": 1.08}}}, "ground_state": {"method": "r²SCAN", "program": "dft", "energy_above_hull_meV_per_atom": 83, "magnetic_order": "none"}, "notes_on_the_results": {"notes": ["By Löwdin's projections, Al1's p orbital along the axis of Vzz holds 0.36 electrons, and the two across it 0.40 each on average; Al2's p orbital along the axis of Vzz holds 0.37 electrons, and the two across it 0.37 each on average. These counts move charge from anions to cations, so they compare only between sites with like neighbours, and to about 0.03 electron. In our tests an imbalance of under 0.2 electron followed the gradient poorly.", "Where the asymmetry is near 1, Vzz's sign and axis say little."]}, "run_times": {"this_property": ["r²SCAN single point with electric field gradients (32 atoms, 96 k-points): 16 s on 16 vCPUs (AMD EPYC).", "r²SCAN single point (32 atoms, 96 k-points): 30 s on 16 vCPUs (AMD EPYC).", "Together these used 12 vCPU-minutes."]}}